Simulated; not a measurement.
{"formula": "Ag2BeGeSe4", "space_group": "I-4", "property": "point defect", "of": {"defect": "Be on Ge's site"}, "method": {"name": "HSE06 supercell at one k-point, with the atoms held where r²SCAN left them after a search in PBEsol, and corrected for its size", "program": "VASP 6.6.1, with our DFT code for the band gap and the permittivities, and pydefect 0.10.1 for the correction", "known_error": "This sort of defect wasn't checked systematically, but donors' levels deeper than 0.1 eV were 0.3 eV from measured ones on average, and anion vacancies' 0.5 eV."}, "notes": ["Charges from +2 to −2 were calculated, in a supercell of 48 atoms whose images lie 10.7 Å apart. There, at one mean-value k-point, away from Γ, VASP relaxed 13 defect structures with PBEsol, and then, with r²SCAN, the best at each charge that the defect held. A relaxation stops, often at its first step in the second functional, once it is predicted to gain under 4 meV more in the first or 8 meV in the second, and that gain is counted. One that runs out of steps may have up to 50 meV left. The size correction (after Kumagai and Oba) uses a static permittivity of 10.4 to 10.8 by axis.", "This Be has no valence electron left to give once the defect's charge is −2, so at 0 the further holes are on the host's atoms, some of which may have formed a new bond. Only the nearest neighbours are listed, so longer bonds may be left out.", "The remaining notes are on the crystal's structure and ground state.", "r²SCAN puts Cu's and Ag's filled d levels too high, so such a compound's gap is typically 0.6 to 1.1 eV too narrow, and can close."], "caution": "Some of these results are doubtful; see the notes after them.", "values": {"host_band_gap_eV": 1.69}, "structure": {"cell": {"a": 5.937, "c": 10.444}, "sites": [["Ag", "2a", 0, 0, 0], ["Ag", "2c", 0, 0.5, 0.25], ["Be", "2b", 0, 0, 0.5], ["Ge", "2d", 0, 0.5, 0.75], ["Se", "8g", 0.2022, 0.2414, 0.6183]], "relaxed_in": "r²SCAN", "starting_structure": "a calculated one from the Alexandria database"}, "ground_state": {"method": "r²SCAN", "program": "our DFT code", "energy_above_hull_meV_per_atom": 8, "magnetic_order": "none"}, "notes_on_the_results": {"notes": ["VASP then ran HSE06 on four of the defect's structures and on the perfect cell, with the atoms held. Those are the states that were stable in r²SCAN or might become so, and the hybrid hasn't tested any other charge. The valence-band top is the perfect cell's highest level, moved by r²SCAN's step from its k-point to the true top, and the gap of 1.7 eV is HSE06's by our DFT code.", "A carrier is widely spread in the hybrid. In so small a cell its exchange with itself and the size correction then make its level too deep, so that isn't settled.", "A charge of +1 isn't counted, since its last carriers are probably the band's own, which only so small a cell holds near the defect.", "As the Fermi level rises through the gap, the defect's charge seems to go from +1 to 0, then −1, then −2. (+1/0) isn't settled, and came out 0.02 eV above the valence-band top and 1.67 eV below the conduction-band bottom. (0/−1) lies 0.41 eV above the valence-band top and 1.28 eV below the conduction-band bottom. (−1/−2) lies 0.68 eV above the valence-band top and 1.02 eV below the conduction-band bottom.", "Counting from the valence-band top, the study from r²SCAN's energies, in the same gap, has (0/−1) at 0.00 eV; (−1/−2) at 0.85 eV. Not all of that study's levels are settled.", "At a charge of −2, it has 4 Se at 2.24 Å, where Ge had 4 Se at 2.39 Å. At a charge of −1, with one unpaired electron and 30% of the atoms' spin on two Se, it has 4 Se at 2.24 to 2.27 Å, where Ge had 4 Se at 2.39 Å. At a charge of 0, it has 4 Se at 2.15 to 2.39 Å, where Ge had 4 Se at 2.39 Å, and lies 0.4 Å off the site, and one Se atom has moved 1.1 Å off its site. At a charge of +1, with one unpaired electron and 52% of the atoms' spin on six Se and two Ag, it has 4 Se at 2.15 to 2.41 Å, where Ge had 4 Se at 2.39 Å, and lies 0.4 Å off the site, and one Se atom has moved 1.2 Å off its site.", "At a charge of +1 a carrier has a wide orbital, which in so small a cell gains up to 0.12 eV too much by exchange with itself, so it may be bound that much less."]}, "run_times": {"this_property": ["Our DFT code, r²SCAN single point (8 atoms, 4×4×4 k-mesh): 5 s on 4 vCPUs (AMD EPYC 9R45).", "Our DFT code, HSE06 single point with band energies (8 atoms, 75 k-points, bands at 3 k-points): 54 s on 16 vCPUs (AMD EPYC).", "Our DFT code, r²SCAN single point with band energies (8 atoms, 5×5×5 k-mesh, bands at 4 k-points): 14 s on 4 vCPUs (AMD EPYC).", "Our DFT code, r²SCAN DFPT Γ-point phonons, permittivity and Born charges with their ground state (8 atoms, 128 k-points, 432-point k-mesh for the density and further k-points of its own for the field's response): 1.7 min on 16 vCPUs (Intel Xeon).", "pydefect, finite-size charge corrections, 20 runs: 2 to 3 s each on 4 vCPUs, summing to 45 s.", "Its runs, timed or not, include those on the perfect crystal, and the semilocal search for the defect's structures."]}}